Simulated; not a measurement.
{"material": "A free film of polar orthorhombic (Pca2₁) Hf0.5Zr0.5O2 with (100) faces, 6 layers of cations thick, at its crystal's own lattice, with 4 × (H2O taken up) on each face of the cell", "series": ["A free film of polar orthorhombic (Pca2₁) Hf0.5Zr0.5O2 with (100) faces, 6 layers of cations thick, at its crystal's own lattice, with both faces ended alike. What changes is the ending.", "A free film of a compound in the phase polar orthorhombic (Pca2₁) with (100) faces, 6 layers of cations thick, at its crystal's own lattice, with 4 × (H2O taken up) on each face of the cell. What changes is the compound.", "A free film of Hf0.5Zr0.5O2 with faces that come from the fluorite cube's {100}, 6 layers of cations thick, at its crystal's own lattice, with 4 × (H2O taken up) on each face of the cell. What changes is the phase and its face.", "A free film of polar orthorhombic (Pca2₁) Hf0.5Zr0.5O2 with (100) faces, 6 layers of cations thick, at its crystal's own lattice, with n × (H2O taken up) on each face of the cell. What changes is the number n."], "method": "Plane-wave PAW DFT in VASP 6.6.1, with static nuclei and a 600 eV cutoff, on a neutral periodic film of Zr6Hf6O32H16 with 14 Å of vacuum and a dipole correction. It was cut from the crystal's r²SCAN+rVV10 structure (indexed on a cell of 5.248, 5.039 and 5.061 Å at 90.0°, 90.2° and 90.0°), with a face of 5.039 × 5.061 Å at 90.0°. Hf and Zr fill alternate planes, which cross the film. Energies are on a 2×2 k-mesh that is shifted off Γ. Levels are on a 2×2 one with Γ, which can miss a band's edge, and so are HSE06's energies, as differences from r²SCAN+rVV10's. One-shot HSE06 is HSE06's energy and levels on r²SCAN+rVV10's orbitals, without self-consistency. There is no vibrational energy, substrate or electrode. The learned potential PET-MAD, with an electrostatic term of ours, relaxed 1461 arrangements of a face on 1 cut of the crystal, with the inside held, and then 48 whole films. It also relaxed 3 starts made from the forms that like films take at another thickness or strain, in a smaller cell or in a like compound, or from its own with Hf and Zr exchanged. With steps from PET-MAD, r²SCAN+rVV10 relaxed 4 structures, and this is the lowest that keeps the phase. The others ended +0.02, +0.02 and +0.04 eV from it. No larger cell was searched, and no other phase unless this film or a like one fell into it. Every atom was free, with no symmetry. The other functionals' values are single points on that structure and on its crystal's. By our own marks, a film keeps its phase if at most a twentieth of its middle layers' bonds break, as few are new, and as vectors they lie within 0.35 Å of the crystal's on average. A bond that moves by over 1.2 Å counts as broken.", "known_errors": ["r²SCAN+rVV10's adsorption energies of water, with no vibrations, against 10 heats measured on oxides' powders: 39% off on average (our mark is 25%), and 10 are too large in size; the changes between them are 59% off (mark 50%), and 26 of 33 go the right way. This missed our marks.", "r²SCAN+rVV10's adsorption energies of water and ammonia, with no vibrations, against 6 from thermal desorption off single faces of TiO2 and MgO: 24% off on average (our mark is 25%), and 5 are too large in size; the changes between them are 40% off (mark 50%), and 6 of 6 go the right way. This met our marks.", "r²SCAN+rVV10's surface energies with water, against 7 measured on powders: 62% off on average (our mark is 25%), and 0 are too large in size; the changes between them are 92% off (mark 50%), and 13 of 17 go the right way. This missed our marks.", "The crystals' ionisation energies in HSE06, one-shot or self-consistent, against 9 from photoemission on oxides and GaN: 7% off on average (our mark is 10%), and 3 are too large in size; the changes between them are 71% off (mark 50%), and 24 of 27 go the right way. This missed our marks.", "A search with twice the effort, from another seed, found a lower form, by over 0.02 J/m², in 3 of 34 films with an ending or moved ions that keep their phase. The largest gain was 0.09 J/m², or 8% of their mean surface energy.", "The records give the forms so found, but a film with no such start may have missed as much.", "With hydrogen on the faces, the levels depend on which of several nearly tied arrangements is lowest. In 33 of our first 94 watered films with several forms, those within 0.1 eV of each other differed by over 0.5 eV in the vacuum's step, and by up to 1.9 eV, or 30% of an ionisation energy.", "In PBEsol, Quantum ESPRESSO's energies for each area differ from VASP's by 1.1% on average, in 82 of our bare films.", "On average over the 306 of our bare Hf0.5Zr0.5O2 films that had both, one-shot HSE06 differs from self-consistent HSE06 by 0.2% in the energy for each area, +0.05 eV (+0.6%) in the ionisation energy and +0.13 eV (+2.4%) in the gap."], "doubts": ["Some of these results are doubtful; see the notes after them."], "thickness_at_the_crystal's_density_nm": 1.57, "r²SCAN+rVV10_phase": "Of the 42 bonds that its middle has as cut, it has broken 0, and it has made 0 new. As vectors they lie 0.01 Å from the crystal's. The coordination there is 6.8. So it keeps its phase.", "energies": {"about": "The film's energy over that of its crystal and the gases, for the area of its two faces, so it's their mean. The cell takes up 8 H2O, as free molecules at 0 K.", "surface_energy_J_per_m2": {"r²SCAN+rVV10": -1.081, "r²SCAN": -0.977, "PBEsol": -1.063, "LDA": -1.764, "one-shot HSE06": -0.701, "HSE06": -0.714}, "the_compound's_usual_phase": "monoclinic (P2₁/c)", "the_film's_energy_over_that_phase's_crystal_and_the_gases_meV_per_cation": {"r²SCAN+rVV10": -248.0, "r²SCAN": -204.6, "PBEsol": -226.7, "LDA": -424.6, "one-shot HSE06": -119.8, "HSE06": -123.0}, "its_own_crystal's_part_of_that_meV_per_cation": {"r²SCAN+rVV10": 38.7, "r²SCAN": 54.6, "PBEsol": 55.2, "LDA": 43.3, "one-shot HSE06": 66.1, "HSE06": 66.5}, "coverage": "15.68 × (H2O taken up) per nm²", "energy_of_the_change_from_the_bare_film_eV": {"for": "each (H2O taken up)", "r²SCAN+rVV10": -1.176, "r²SCAN": -1.026, "PBEsol": -1.037, "LDA": -1.427, "one-shot HSE06": -0.857, "HSE06": -0.861, "methods_agree_on_the_sign": "yes"}}, "r²SCAN+rVV10_stress": {"about": "The film's stress beyond its crystal's, as the mean of its two faces. It's positive where a face would shrink, and x is along the cell's first axis.", "surface_stress_N_per_m": {"xx": -0.04, "yy": -1.88, "xy": 0.39}}, "r²SCAN+rVV10_polarisation": {"the_crystal's_bound_charge_by_formal_charges": "0.04 e on each face of the cell (3 μC/cm²), positive on the top", "cations'_mean_shift_against_the_anions_along_x_y_and_the_normal_A": {"in_the_crystal": [0.0, -0.288, 0.015], "in_the_film's_middle": [0.0, -0.291, 0.006]}, "about_that_shift": "The film's is the crystal's, plus the mean change in each middle cation's offset from the centre of the 8 anions that are its nearest in the unstrained crystal.", "that_shift_in_the_middle_along_the_crystal's_as_percent_of_it": 101}, "levels_eV": {"the_top's_vacuum_over_the_bottom's": {"r²SCAN+rVV10": -0.27, "r²SCAN": -0.27, "PBEsol": -0.24, "LDA": -0.25, "HSE06": -0.29}, "about_the_edges": "Against the vacuum beside each face. The film's own edges are its last filled and first empty levels, wherever in the film they lie. The crystal's edges are those of the bulk, placed by the mean potential at the middle layers' cations, so they leave out surface states and confinement.", "the_film's_own_edges": {"r²SCAN+rVV10": {"top": {"ionisation_energy": 5.6, "electron_affinity": 1.08}, "bottom": {"ionisation_energy": 5.86, "electron_affinity": 1.35}, "gap": 4.51}, "one-shot HSE06": {"top": {"ionisation_energy": 6.4, "electron_affinity": 0.92}, "bottom": {"ionisation_energy": 6.67, "electron_affinity": 1.19}, "gap": 5.48}, "HSE06": {"top": {"ionisation_energy": 6.38, "electron_affinity": 0.97}, "bottom": {"ionisation_energy": 6.66, "electron_affinity": 1.25}, "gap": 5.41}}, "the_crystal's_edges": {"r²SCAN+rVV10": {"top": {"ionisation_energy": 5.53, "electron_affinity": 1.05}, "bottom": {"ionisation_energy": 5.8, "electron_affinity": 1.32}, "gap": 4.49}, "one-shot HSE06": {"top": {"ionisation_energy": 6.28, "electron_affinity": 0.58}, "bottom": {"ionisation_energy": 6.55, "electron_affinity": 0.84}, "gap": 5.71}, "HSE06": {"top": {"ionisation_energy": 6.28, "electron_affinity": 0.66}, "bottom": {"ionisation_energy": 6.57, "electron_affinity": 0.95}, "gap": 5.62}}, "change_in_the_crystal's_ionisation_energy_from_the_bare_film_as_the_faces'_mean": {"r²SCAN+rVV10": -2.21, "one-shot HSE06": -2.22, "HSE06": -2.2, "methods_agree_on_the_sign": "yes"}}, "r²SCAN+rVV10_structure": {"about": "Coordinations are Hoppe's effective ones, with their weighted bond lengths. An anion's charge is Bader's, with its hydrogens'. A face's anions are those down to 1.2 Å under its outer layer of cations.", "space_group_within_0.05_A": "P1", "its_cut_leaves_two_like_faces": true, "the_crystal": {"coordination": 6.8, "bond_A": 2.139, "bader_charge_e": 2.67, "anions": ["4 O on 3 cations at 2.11 Å, -1.33 e", "4 O on 4 cations at 2.18 Å, -1.34 e"]}, "layers_of_cations_from_the_top": {"coordination": [6.8, 6.8, 6.8, 6.8, 6.8, 6.8], "bond_A": [2.136, 2.14, 2.14, 2.14, 2.14, 2.136], "bader_charge_e": [2.69, 2.67, 2.67, 2.67, 2.67, 2.69]}, "spacings_between_them_A": [2.625, 2.622, 2.623, 2.622, 2.627], "their_changes_from_the_crystal's_percent": [0.0, -0.1, 0.0, -0.1, 0.1], "each_face's_anions_and_any_foreign_ones_inside": {"top": ["1 O on 3 cations at 2.13 Å, -1.34 e", "1 OH on 1 cation at 2.14 Å, -0.70 e", "3 OH on 2 cations at 2.13 Å, -0.67 e", "2 OH2 on 0 cations, -0.00 e"], "bottom": ["1 O on 3 cations at 2.13 Å, -1.33 e", "1 OH on 1 cation at 2.15 Å, -0.71 e", "3 OH on 2 cations at 2.14 Å, -0.67 e", "2 OH2 on 0 cations, -0.00 e"]}, "cell_A": [[5.039, 0.0, 0.0], [0.0, 5.061, 0.0], [0.0, 0.0, 35.7]], "fractional_positions": {"H": "0.6274 0.9990 0.8045; 0.7740 0.7513 0.7894; 0.2637 0.6658 0.7878; 0.0866 0.4401 0.7684; 0.0763 0.0210 0.7547; 0.5256 0.9128 0.7430; 0.7329 0.3278 0.7273; 0.1159 0.6466 0.7265; 0.1080 0.1579 0.2724; 0.7321 0.8397 0.2720; 0.5290 0.4191 0.2566; 0.0761 0.5319 0.2438; 0.0868 0.9523 0.2302; 0.2630 0.1799 0.2112; 0.7736 0.2640 0.2096; 0.6257 0.5142 0.1955", "O": "0.5973 0.8339 0.7918; 0.0854 0.6268 0.7789; 0.0675 0.1894 0.7422; 0.5947 0.4477 0.7184; 0.5117 0.9491 0.7162; 0.0958 0.6067 0.7000; 0.9337 0.0919 0.6648; 0.4502 0.4663 0.6478; 0.4647 0.9726 0.6446; 0.9235 0.5845 0.6286; 0.0707 0.0862 0.5902; 0.5437 0.4692 0.5754; 0.5406 0.9728 0.5711; 0.0772 0.5843 0.5552; 0.9320 0.0878 0.5167; 0.4610 0.4711 0.5021; 0.4618 0.9746 0.4977; 0.9264 0.5860 0.4818; 0.0713 0.0898 0.4432; 0.5406 0.4730 0.4286; 0.5420 0.9767 0.4244; 0.0752 0.5884 0.4082; 0.9272 0.0944 0.3700; 0.4632 0.4763 0.3551; 0.4499 0.9770 0.3517; 0.9284 0.5980 0.3339; 0.0910 0.1221 0.2990; 0.5173 0.4588 0.2832; 0.5961 0.9603 0.2813; 0.0693 0.7011 0.2562; 0.0846 0.1395 0.2199; 0.5964 0.3463 0.2075", "Hf": "0.2726 0.2245 0.6899; 0.7337 0.2202 0.6149; 0.2708 0.2213 0.5412; 0.7322 0.2231 0.4677; 0.2694 0.2255 0.3945; 0.7219 0.2272 0.3226", "Zr": "0.7233 0.7183 0.6769; 0.2677 0.7205 0.6049; 0.7350 0.7218 0.5317; 0.2677 0.7240 0.4582; 0.7351 0.7264 0.3846; 0.2693 0.7325 0.3093"}}, "notes_on_the_results": {"doubts": ["The bare film that its change counts from is only metastable, 0.04 J/m² over one that has left the phase, in r²SCAN+rVV10.", "Some of its molecules are on no cation, and can turn at little cost, so its levels and the vacuum's step are those of just one of many nearly tied arrangements."]}, "run_times": ["a crystal's r²SCAN+rVV10 relaxation in VASP, with steps from PET-MAD, 2 runs (12 atoms): 255 to 281 s each on 16 vCPUs (AMD EPYC, Intel Xeon).", "a search of the faces with the learned potential PET-MAD, 5 runs (36 to 60 atoms): 199 to 1,003 s each on 16 vCPUs (AMD EPYC, Intel Xeon).", "a film's r²SCAN+rVV10 relaxation in VASP, with steps from PET-MAD, 6 runs (36 to 60 atoms): 528 to 1,157 s each on 16 vCPUs (AMD EPYC, Intel Xeon).", "relaxations with the learned potential PET-MAD, 4 runs (36 to 60 atoms): 28 to 56 s each on 8 vCPUs (AMD EPYC, Intel Xeon).", "a film's single points in VASP, in r²SCAN+rVV10, r²SCAN, PBEsol and the LDA, with Bader's charges by critic2, 2 runs (36 to 60 atoms): 488 to 862 s each on 16 vCPUs (AMD EPYC).", "a film's one-shot HSE06 single point in VASP, after one in r²SCAN+rVV10, 2 runs (36 to 60 atoms): 352 to 732 s each on 16 vCPUs (AMD EPYC).", "a film's HSE06 single point in VASP, after one in r²SCAN+rVV10, 2 runs (36 to 60 atoms): 1,780 to 3,323 s each on 32 vCPUs (AMD EPYC).", "a crystal's single points in VASP, in r²SCAN+rVV10, r²SCAN, PBEsol and the LDA, with Bader's charges by critic2 (12 atoms): 170 s on 8 vCPUs (AMD EPYC).", "a crystal's one-shot HSE06 single point in VASP, after one in r²SCAN+rVV10, 3 runs (12 atoms): 130 to 210 s each on 8 vCPUs (AMD EPYC).", "a crystal's HSE06 single point in VASP, after one in r²SCAN+rVV10 (12 atoms): 836 s on 16 vCPUs (AMD EPYC).", "a crystal's single points in VASP, in r²SCAN+rVV10, r²SCAN, PBEsol and the LDA, with Bader's charges by critic2, 2 runs (12 atoms): 169 to 322 s each on 16 vCPUs (AMD EPYC).", "a crystal's HSE06 single point in VASP, after one in r²SCAN+rVV10, 2 runs (12 atoms): 929 to 1,161 s each on 32 vCPUs (AMD EPYC).", "a molecule's r²SCAN+rVV10 relaxation in VASP, and its single points in the other functionals (3 atoms): 457 s on 16 vCPUs (AMD EPYC)."]}